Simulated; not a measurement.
{"formula": "RhIr3Si4", "space_group": "Pm", "property": "magnetic moments under pressure", "method": {"name": "r²SCAN, from cells of slightly less and more volume with the shape and atoms relaxed, at 0 K", "program": "dft", "known_error": "In our tests of r²SCAN on three strongly magnetic metals, the net moment's fall with pressure was within 12% of the measured one in two of them, but three times too small in YFe₂, and in 29 crystals whose d ln m/d ln V was 1 or more, another meta-GGA found no magnetic order in half, and typically differed by a factor of two in the rest."}, "notes": ["The values leave out spin–orbit coupling."], "caution": "Some of these results are doubtful; see the notes after them.", "structure": {"cell": {"a": 5.558, "b": 3.175, "c": 6.333, "beta": 89.92}, "sites": [["Rh", "1a", 0, 0, 0], ["Ir", "1a", 0.5006, 0, 0.0891], ["Ir", "1b", -0.0013, 0.5, 0.591], ["Ir", "1b", 0.499, 0.5, 0.4991], ["Si", "1a", 0.1818, 0, 0.3529], ["Si", "1a", 0.6827, 0, 0.7359], ["Si", "1b", 0.3158, 0.5, 0.8549], ["Si", "1b", 0.8178, 0.5, 0.2323]], "relaxed_in": "r²SCAN", "starting_structure": "a guess, made by putting other elements into another crystal's structure, and relaxing or resizing it with learned potentials"}, "values": {"log_moment_slope_with_log_volume": null, "hydrostatic_bulk_modulus_GPa": 222}, "ground_state": {"method": "r²SCAN", "program": "dft", "energy_above_hull_meV_per_atom": 0, "magnetic_order": "ferrimagnetic", "kind_of_order_is_decided_in_this_method": false}, "notes_on_the_results": {"notes": ["With 2% less and more volume (steps of 0.02 in ln V), and the shape and atoms relaxed, in the same magnetic order, the pressure changes by +4.67 and −4.22 GPa, which is a bulk modulus of 222 GPa. Each 1% of volume changes a by 0.23%, b by 0.60% and c by 0.18%, and the angles too.", "The integral of the spin density's size, which is 0.08 μB per atom, changes by −1.98% when squeezed and by −0.78% when stretched. Those make no single slope, as where the spin state changes. The squeezed side alone gives a d ln m/d ln V of 0.99 and the stretched side −0.39, and neither counts as a result.", "The remaining notes are on the crystal's structure and ground state.", "DFT often gives a metal weak moments that the real one lacks, so this one's may not be real."]}, "run_times": {"this_property": ["r²SCAN relaxation in a fixed cell, 9 runs (8 atoms, 792 k-points, spin-polarised): from 34 s (3 steps) to 74 s (5 steps) on 16 vCPUs (AMD EPYC), summing to 7.7 min."]}}